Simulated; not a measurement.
{"formula": "NaAgZn2Br6", "space_group": "C2/c", "property": "orbital make-up of the electronic states", "method": {"name": "r²SCAN+rVV10, with Löwdin's projections of the states", "program": "our DFT code", "known_error": "In our tests on 61 crystals, our DFT code and VASP agreed within 0.05 eV on a centre and 1 point on a share nine times in ten, but another choice of orbitals often changes a share by 10 to 60% of itself, and typically moves a centre by 0.1 eV, or by 0.3 for an early metal's d and 0.7 for a metal's p."}, "notes": ["Our DFT code projects the states on free atoms' orbitals, made orthogonal by Löwdin's method, and our own script averages over energy, so counts and shares are approximate.", "A shell's centre is the mean energy of the middle 80% of its filled states, over all its element's atoms, and its marks are the means around their 10% and 90% points. Its count includes its share of the bonds, so a formally empty shell has one too.", "In our tests against measurement (in arXiv:1505.05245 and arXiv:2007.11150), r²SCAN put the d states of Zn and Cd 1.6 to 3.2 eV too high.", "Energies are from the valence-band top, and states are counted down to −12 eV, or −17 for Zn 3d and Br 4p. A shell may have gaps between its marks, so its centre is a mean and needn't be a level. Weight in a distant band can pull a mark far out, and the centre too.", "The shares of the highest filled and the lowest empty state are means over any states that are degenerate with them. Those within 0.3 eV can differ, since a flatter band nearby can outweigh that state.", "These states are calculated without spin–orbit coupling, which would split Br 4p.", "The remaining notes are on the crystal's structure and ground state.", "r²SCAN+rVV10 puts Cu's and Ag's filled d levels too high, so such a compound's gap is typically 1 to 2 eV too narrow, and can close."], "caution": "Some of these results are doubtful; see the notes after them.", "structure": {"cell": {"a": 13.362, "b": 12.137, "c": 6.987, "beta": 102}, "sites": [["Na", "4e", 0, 0.2308, 0.25], ["Ag", "4e", 0, 0.6033, 0.25], ["Zn", "8f", 0.2004, 0.0883, 0.7899], ["Br", "8f", 0.1171, 0.4188, 0.1359], ["Br", "8f", 0.1353, 0.2517, 0.6256], ["Br", "8f", 0.1326, 0.0724, 0.0904]], "relaxed_in": "r²SCAN+rVV10", "starting_structure": "a calculated one from the Alexandria database"}, "values": {"filled_shells": {"Ag 4d": {"electrons_per_atom": 9.9, "centre_eV": -1.96, "lower_mark_eV": -3.3, "upper_mark_eV": -0.4}, "Zn 3d": {"electrons_per_atom": 10.0, "centre_eV": -6.38, "lower_mark_eV": -6.6, "upper_mark_eV": -5.7}, "Br 4p": {"electrons_per_atom": 5.6, "centre_eV": -2.37, "lower_mark_eV": -4.4, "upper_mark_eV": -0.9}}, "shares_within_0.3_eV_of_the_valence_band_top_percent": {"Br 4p": 59, "Ag 4d": 38, "Zn 3d": 1, "the rest": 2}, "shares_within_0.3_eV_of_the_conduction_band_bottom_percent": {"Br 4p": 11, "the rest": 88}, "shares_of_the_highest_filled_state_percent": {"Br 4p": 63, "Ag 4d": 35, "Zn 3d": 1, "the rest": 1}, "shares_of_the_lowest_empty_state_percent": {"Br 4p": 8, "the rest": 92}}, "ground_state": {"method": "r²SCAN+rVV10", "program": "our DFT code", "energy_above_hull_meV_per_atom": 21, "magnetic_order": "none"}, "notes_on_the_results": {"notes": ["The rest of the states lies in shells that aren't named, such as most elements' outer s, or in no orbital, as between the atoms. At the conduction-band bottom it is so large that the named shells are a poor description. Most metals' empty p shells aren't projected on, so their neighbours' counts and shares take in part of that weight."]}, "run_times": {"this_property": ["Our DFT code, r²SCAN+rVV10 single point with density of states (20 atoms, 36 k-points, 392-point k-mesh for the density of states): 95 s on 16 vCPUs (Intel Xeon)."]}}